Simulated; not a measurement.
{"film": "amorphous In–Ga oxide (In:Ga = 1:1)", "defect": "two H in an oxygen vacancy", "method": "Plane-wave PAW DFT in VASP 6.6.1, with the potentials In_d, Ga_d_GW, Zn, O and H, at 450 eV, in a periodic amorphous cell of about 72 metal atoms, made self-consistent at the one k-point (¼, ¼, ¼). Each run begins with a rough one in PBEsol, which in a charged cell gives a BRMIX warning, as it starts from neutral atoms. Every run is a single point at a structure that r²SCAN relaxed in our DFT code, in a cell that a learned potential had quenched. A defect's structure is a minimum from a search about one site. It needn't be the lowest there, nor its charge the stable one. The cell has one defect for about 100 O, and a uniform background cancels any charge. Its O are matched to the perfect film's by the least movement, which also names any vacant site, and a distance from the defect is from the nearest of that site and its H. r²SCAN and LAK are meta-GGAs, and HSE06 is a screened hybrid. A shift is a core electron's binding energy, as XPS sees it, less its element's mean in the perfect cell. An initial-state shift has no hole, and is that of the depth of r²SCAN's 1s level, for the metals too. A shift with the hole comes from the cost in total energy of taking an electron from one atom's O 1s, In 3d, Ga 2p or Zn 2p shell and out of the cell, while the valence electrons relax, without spin, and the atoms and the other core electrons are held. That cost less the 1s level's depth is set against its mean over eight O, or two atoms of that metal, drawn at random from the perfect cell, and the difference is added to the initial-state shift. A defect's cell is aligned with the perfect one on the levels of the half of the atoms that lie furthest from the defect. The atoms described are any hydroxyl's O, the nearest metal to any H on metal and, where electrons are trapped, the nearby metal or pair of metals whose spheres gain most s electrons in r²SCAN. Beside an H, those must also match the metals that hold the electrons in our DFT code. If that leaves no O or no metal, the most changed one is added, which is that within 4 Å whose 1s level the defect moves most, up or down. In, Ga and Zn count as bonded to O within 2.65, 2.35 and 2.5 Å, and to H within 2.45, 2.2 and 2.25, and H to O within 1.3.", "film's_making": "The film is modelled by 8 cubic, periodic and stoichiometric cells of 180 atoms, with no surface and no hydrogen of their own. A learned potential cooled each from a melt, at 10 K/ps from 1,900 to 700 K, at no pressure. r²SCAN relaxed the cells to zero pressure, though a cube keeps a shear stress of about 1 GPa, and aged them: it put a vacancy (neutral, and +2) or a proton at each O, or a hydride beside each metal atom, relaxed, undid that and relaxed again, and kept any form that was over 0.04 eV lower with no O–O or metal–metal bond. A wider search can still find lower ones. A sputtered or ALD film isn't made so, and its structure may differ.", "known_errors": "An initial-state shift can have the wrong sign beside a defect: in our first 450 or so defects, r²SCAN's hole added 0.4 to 1.0 eV at a hydroxyl, and took 0.3 to 1.0 eV from a metal with trapped electrons, 0.2 ± 0.1 from a hydride's metal and 0.1 ± 0.2 from an O beside a vacancy. Beside a charged defect that was alone, with no free carriers, the shifts would be roughly 0.2 eV higher for each positive charge and lower for each negative one, which can be 100% of them, and that isn't added. The few drawn atoms leave the zero of the shifts with a hole unsure by about 0.04 eV, or 8% of a shift of 0.5 eV. In five defects' cells, a cutoff of 600 eV or four k-points moved r²SCAN's shifts by at most 0.01 eV, or 2% of their mean size. Between gases, such shifts were within about 5% of those of PySCF with all electrons, though each metal had only two or three gases. No larger cell was tried, and no second code has repeated a film.", "lab_check": "Against hydroxyls' measured O 1s shifts in eight crystalline hydroxides and oxyhydroxides, r²SCAN's were 14% (0.16 eV) off on average, mostly too small, which passes our bar of 25%. LAK's and HSE06's were 12% off. In amorphous InGaZnO₄, ZnGa₂O₄ and ZnAl₂O₄, seven separations of O 1s from a metal's line, less the same in that metal's own oxide, were 92% (0.23 eV) off in r²SCAN, which misses that bar, though the sources themselves scatter by 0.1 to 0.3 eV. The shifts of metal–metal bonds in GaSe and InSe had the right sign and were 33% too small, but are too few for a test. No shift at a vacancy or a hydride was checked.", "series": "XPS shifts: pairs of H in oxygen vacancies in amorphous In–Ga oxide (In:Ga = 1:1)", "cell": {"name": "cell 2, site 133", "atoms_with_no_defect": "In36 Ga36 O108", "side_Å": 13.21, "film's_density_g/cm³": 6.02}, "charge": "+2", "hydrogen_is": "one H on metal and a hydroxyl", "metals_about_the_vacant_site_in_the_perfect_film": "InGa2", "atoms_within_4_Å_of_the_defect_or_described_below,_by_their_numbers_in_this_cell,_xyz_in_Å": "the vacant site: 0.33 0.46 -0.24; H 179: 0.00 0.00 0.00; H 180: -1.66 3.85 -0.61; O 164: -1.20 4.59 -1.11; O 108: -2.34 3.23 0.66; Ga 50: 0.03 -1.64 0.13; In 10: -1.14 1.45 0.62; Ga 61: 0.90 1.47 -2.06; O 136: -0.82 1.78 -1.57; Ga 43: -1.12 5.85 0.32; O 93: 2.38 0.49 -1.58; Ga 59: 0.09 4.22 -2.45; O 85: 1.83 -1.85 -0.24; O 120: -0.81 -1.89 1.69; O 147: 0.46 2.53 1.75; In 2: -4.16 2.36 -0.01; O 134: -2.90 0.68 -0.30; O 99: -1.29 0.74 2.71; O 79: -1.23 5.34 2.09; O 100: -0.28 -2.82 -1.28; Ga 55: 3.28 -0.71 -0.28; O 146: -4.70 4.72 -1.01; Ga 49: -2.85 3.85 2.38; O 80: -2.71 -6.45 0.31; O 142: -3.88 2.19 -2.30; O 141: 1.50 3.26 -1.63; In 12: 2.31 1.71 2.14; Ga 37: -2.37 1.06 -2.45; Ga 40: -3.95 6.45 -0.96; O 118: 0.42 -6.58 -0.29; O 86: -2.57 4.54 -3.91; O 156: 0.84 0.78 -3.78; O 168: 3.51 0.18 1.41; O 144: -2.57 -0.76 -2.52; O 121: 0.05 5.86 -3.22; In 8: -4.45 4.27 -3.10; In 31: -0.28 -1.06 3.62; O 73: 0.04 3.29 -4.06", "about_this_form": ["This form is a minimum in r²SCAN, but not in HSE06. Relaxing it in HSE06 in our DFT code led to another structure, with a move of 0.6 Å and a formation energy about 0.1 eV lower. All values here, HSE06's included, are at r²SCAN's structure."], "atoms": [{"line": "O 1s of atom 164", "is": "a hydroxyl's O", "neighbours_(and_how_many_O_each_metal_has)": "Ga at 1.90 Å (4 O), Ga at 1.90 Å (4 O); H at 1.002 Å", "from_the_defect_Å": 1.0, "in_the_perfect_film": "Ga at 1.82 Å (5 O), Ga at 1.87 Å (5 O), In at 2.21 Å (6 O)", "moved_from_there_Å": 1.28, "initial-state_shift_in_r²SCAN_eV": 0.92, "of_which_the_change_from_the_perfect_film_eV": 1.53, "shift_with_the_hole_eV": {"r²SCAN": 1.66, "LAK": 1.78, "HSE06": 1.67}}, {"line": "Ga 2p of atom 50", "is": "the nearest metal to an H on metal", "neighbours": "O at 1.79, 1.85 and 1.87 Å; H at 1.65 Å; nearest metal Ga at 2.83 Å", "from_the_defect_Å": 1.65, "in_the_perfect_film": "O at 1.80, 1.85, 1.88 and 1.93 Å; nearest metal Ga at 2.87 Å", "moved_from_there_Å": 0.28, "initial-state_shift_in_r²SCAN_eV": 0.3, "of_which_the_change_from_the_perfect_film_eV": 0.28, "shift_with_the_hole_eV": {"r²SCAN": 0.14, "LAK": 0.11, "HSE06": 0.17}}], "other_atoms_within_4_Å": {"columns": "the atom (and its neighbours), its distance from the defect in Å, its initial-state shift in r²SCAN, and the change in that from the perfect film, in eV", "rows": ["O 108 (In2Ga, was In2Ga2) 1.57 0.04 -0.04", "In 10 (5 O and 1 H, was 6 O) 1.95 0.43 0.21", "Ga 61 (4 O, was 5 O) 2.16 0.53 0.22", "O 136 (InGa2, was InGa3) 2.20 0.40 0.31", "Ga 43 (4 O, was 5 O) 2.27 0.29 0.56", "O 93 (InGa2, was In2Ga2) 2.45 0.55 -0.01", "Ga 59 (4 O, was 5 O) 2.57 0.52 0.50", "O 85 (Ga3) 2.61 0.02 0.24", "O 120 (In2Ga) 2.66 -0.33 0.11", "O 147 (In2Ga) 2.88 0.40 0.11", "In 2 (6 O, was 5 O) 2.97 0.13 -0.11", "O 134 (In3Ga) 3.00 -0.40 -0.08", "O 99 (In3Ga, was In2Ga) 3.09 0.43 0.55", "O 79 (In2Ga2) 3.11 0.34 0.37", "O 100 (Ga3) 3.11 0.38 0.02", "Ga 55 (5 O) 3.17 0.12 -0.02", "O 146 (In3Ga) 3.19 0.21 -0.03", "Ga 49 (5 O) 3.21 -0.09 0.06", "O 80 (InGa2) 3.22 0.13 0.16", "O 142 (In2Ga2) 3.25 0.09 -0.08", "O 141 (Ga3) 3.34 0.94 0.47", "In 12 (5 O) 3.35 0.64 0.02", "Ga 37 (5 O) 3.42 -0.07 0.05", "Ga 40 (4 O) 3.48 -0.01 0.03", "O 118 (Ga3) 3.48 0.61 0.66", "O 86 (In2Ga) 3.49 0.23 0.09", "O 156 (In2Ga2) 3.58 0.25 0.14", "O 168 (In3Ga) 3.60 0.64 0.06", "O 144 (In2Ga) 3.68 -0.30 -0.15", "O 121 (InGa2) 3.71 -0.08 0.15", "In 8 (6 O) 3.76 0.16 0.29", "In 31 (6 O) 3.78 -0.04 0.14", "O 73 (Ga3) 3.89 0.31 0.23"]}, "initial-state_shifts_in_r²SCAN_of_the_cell's_106_O_other_than_a_hydroxyl's": {"mean_change_from_the_perfect_film_of_the_21_within_4_Å_eV": 0.16, "greatest_eV": {"here": 0.95, "at_the_same_sites_in_the_perfect_film": 1.05}, "number_over_+0.8_eV": {"here": 3, "at_the_same_sites_in_the_perfect_film": 2}}, "rough_addition_to_the_shifts_beside_the_defect_if_it_were_alone,_with_no_background_or_free_carriers,_as_a_point_charge_in_the_film's_calculated_static_permittivity_eV": 0.4, "mean_seconds_for_one_hole_on_16_vCPUs,_with_the_last_two_starting_from_r²SCAN's_orbitals": {"the start in PBEsol": 611, "r²SCAN": 596, "LAK": 738, "HSE06": 3278}, "run_times": ["r²SCAN ground state, with core levels and field gradients, in VASP, 2 runs (180 to 181 atoms): 407 to 905 s each on 16 vCPUs (AMD EPYC, Intel Xeon).", "single points with a core hole in r²SCAN, then LAK, then HSE06, in VASP, 2 runs (181 atoms): 3,008 to 7,440 s each on 16 vCPUs (AMD EPYC, Intel Xeon).", "LAK ground state, with core levels and field gradients, in VASP (181 atoms): 846 s on 16 vCPUs (Intel Xeon).", "HSE06 ground state, with core levels and field gradients, in VASP (181 atoms): 5,619 s on 16 vCPUs (AMD EPYC)."]}